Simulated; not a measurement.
{"formula": "Hf2NbPt", "space_group": "P4/mmm", "property": "electric field gradients and quadrupole couplings", "method": {"name": "r²SCAN", "program": "dft", "known_error": "These runs use's own PAW data, which differ from the ground state's."}, "notes": ["The gradients are for atoms at rest. Vzz is the tensor's principal value of largest size. A coupling is the size of eQVzz/h, for the isotope's tabulated quadrupole moment Q (Stone, IAEA, INDC(NDS)-0833, 2021).", "Spin–orbit coupling is left out, which can move the gradients at and beside Hf and Pt. In our tests it moved some heavy elements' by next to nothing, and Bi's in Bi₂Se₃ by over half.", "We haven't compared a gradient at Pt with measurement, so the known error doesn't cover it."], "caution": "Some of these results are doubtful; see the notes after them.", "values": {"sites": {"Hf": {"Vzz_1e21_V_per_m2": 7.56, "asymmetry": 0.0, "isotope": "177Hf", "quadrupole_coupling_size_MHz": 616, "highest_NQR_line_MHz": 132}, "Nb": {"Vzz_1e21_V_per_m2": 9.09, "asymmetry": 0.0, "isotope": "93Nb", "quadrupole_coupling_size_MHz": 70.3, "highest_NQR_line_MHz": 11.7}, "Pt": {"Vzz_1e21_V_per_m2": -30.9, "asymmetry": 0.0, "Vzz_axis": "along c"}}}, "structure": {"cell": {"a": 3.351, "c": 6.694}, "sites": [["Hf", "2g", 0, 0, 0.2555], ["Nb", "1c", 0.5, 0.5, 0], ["Pt", "1d", 0.5, 0.5, 0.5]], "relaxed_in": "r²SCAN", "starting_structure": "a calculated one from the Alexandria database"}, "ground_state": {"method": "r²SCAN", "program": "dft", "energy_above_hull_meV_per_atom": 52, "magnetic_order": "none"}, "notes_on_the_results": {"notes": ["By Löwdin's projections in the DFT code, Pt's d orbitals hold 8.90 electrons, and dxy + dx²−y² − (dxz + dyz)/2 − dz² is +0.06, with z along the axis of Vzz. These counts move charge from anions to cations, so they compare only between sites with like neighbours, and to about 0.03 electron. A positive imbalance makes Vzz more positive, but uneven p orbitals, which aren't counted, often outweigh it.", "The gradient at Pt is what is left of large parts that cancel.", "At Hf and Nb, a coarser mesh of k-points may change the gradient by up to a quarter, or by 0.04 × 10²¹ V/m² where it is small."]}, "run_times": {"this_property": ["r²SCAN single point with electric field gradients (4 atoms, 13,750 k-points): 1.7 min on 4 vCPUs (Intel Xeon).", "r²SCAN single point with electric field gradients on a coarser k-mesh as a check (4 atoms, 5,202 k-points): 93 s on 4 vCPUs (Intel Xeon).", "r²SCAN single point (4 atoms, 2,744 k-points): 27 s on 4 vCPUs (AMD EPYC).", "Together these used 15 vCPU-minutes."]}}